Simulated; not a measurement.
{"formula": "CsRbK2V2O7", "space_group": "C2/m", "property": "effective masses", "method": {"name": "r²SCAN without spin–orbit coupling or phonons, as the bare bands' conductivity masses, averaged over each edge's carriers at 300 K", "program": "The DFT code and BoltzTraP2 26.3.1"}, "notes": ["A carrier's mass is the harmonic mean over directions.", "The distance to the next band is the least at one k-point, among the states within 0.1 eV of the edge.", "A density-of-states mass gives the effective density of states at 300 K, and can lie under the conductivity mass where a band isn't parabolic.", "The remaining notes are on the crystal's structure and ground state.", "In a chromate or an alkali metal's vanadate, the gap in r²SCAN can be too wide, as four were by 15 to 23% in our tests."], "caution": "Some of these results are doubtful; see the notes after them.", "values": {"electron_mass_mₑ": 4.1, "electron_masses_by_direction_mₑ": {"at 16° from [101]": 3.2, "at 6° from [10−1]": 4.5, "along b": 4.9}, "electron_density_of_states_mass_mₑ": 3.6, "effective_density_of_conduction_states_at_300_K_per_cm3": 1.7e+20, "conduction_bottom_at": "Γ", "distance_to_the_next_conduction_band_eV": 0.05, "hole_mass_mₑ": 7.9, "hole_masses_by_direction_mₑ": {"at 2° from a": 6.3, "along b": 6.4, "at 2° from the normal to the ab plane": 15}, "hole_density_of_states_mass_mₑ": 6.1, "effective_density_of_valence_states_at_300_K_per_cm3": 3.8e+20, "valence_top_at": "Γ", "distance_to_the_next_valence_band_eV": 0.03}, "structure": {"cell": {"a": 10.826, "b": 6.502, "c": 7.377, "beta": 103.94}, "sites": [["Cs", "2a", 0, 0, 0], ["Rb", "2c", 0, 0, 0.5], ["K", "4i", 0.3162, 0, 0.3118], ["V", "4i", 0.3666, 0, 0.7952], ["O", "2b", 0, 0.5, 0], ["O", "4i", 0.2268, 0, 0.8551], ["O", "8j", 0.1215, 0.289, 0.3325]], "relaxed_in": "r²SCAN", "starting_structure": "a calculated one from the Open Quantum Materials Database"}, "ground_state": {"method": "r²SCAN", "program": "dft", "energy_above_hull_meV_per_atom": 37, "magnetic_order": "none"}, "notes_on_the_results": {"on_the_method": {"known_error": "We have no test on bands as narrow as its electrons' and holes', whose masses depend strongly on the functional, and whose real carriers often hop as small polarons."}}, "run_times": {"this_property": ["r²SCAN single point with band energies, 4 runs (13 atoms, 36 k-points): from 8 s (bands at 288 k-points) to 31 s (bands at 320 k-points) on 16 vCPUs, summing to 85 s.", "BoltzTraP2, band interpolation and Boltzmann transport (13 atoms, 6 bands, 333 irreducible k-points): 4 s on 4 vCPUs (AMD EPYC).", "Together these used 23 vCPU-minutes."]}}